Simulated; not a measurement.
{"formula": "VRu", "space_group": "Pm-3m", "property": "phonon spectrum", "method": {"name": "harmonic phonons by finite displacements in r²SCAN", "program": "The DFT code for the forces and phonopy 4.13 for the interpolation, with our own scripts for the force constants and sums", "known_error": "In our tests on crystals that r²SCAN makes magnetic metals, the highest optical frequency at Γ, without any longitudinal shift, was typically 4% from the measured one and at worst 19% (12 crystals), but it gave a stable ferromagnet (hcp Co) a large imaginary mode in two programs."}, "notes": ["The force constants are from frozen waves at 10 distinct wavevectors, on a superlattice that is at least 11 Å across.", "The electrons are smeared by 0.15 eV, which weakens any anomaly that comes from the Fermi surface.", "The sums over the modes are given whether or not the crystal survives to each temperature, and leave out anharmonicity, thermal expansion, the electrons' part and the spins' part.", "The k-points can move a metal's low modes far: in our tests a denser mesh raised one by half in one metal, and made a large imaginary one real in another.", "The spectrum is that of this magnetic state, and weak moments that the real metal lacks could hide an instability.", "An instability that the Fermi surface causes between the calculated wavevectors could be missed, as could a weak one to a uniform strain.", "The Debye temperature is that of a Debye spectrum with the same mean frequency, and can lie far from the usual one, which rests on the sound waves.", "The dispersion's lines are in the reciprocal axes of the conventional cell, and run from Γ up to the wave that doubles the primitive cell. A point with * is interpolated, which is least sure for the lowest branches, and can make a real mode imaginary.", "The remaining notes are on the crystal's structure and ground state.", "A real form can lie above another if it is made at high pressure or temperature. DFT can also misrank two forms, as r²SCAN puts rutile above anatase, and hcp Co above bcc.", "r²SCAN can give a metal moments that are too large, or that the real one lacks, and can choose the wrong order."], "structure": {"cell": {"a": 2.997}, "sites": [["V", "1a", 0, 0, 0], ["Ru", "1b", 0.5, 0.5, 0.5]], "relaxed_in": "r²SCAN", "starting_structure": "a calculated one from the Materials Project"}, "values": {"has_imaginary_modes": false, "highest_frequency_cm-1": 313, "optical_frequencies_at_gamma_cm-1": [151, 151, 151], "frequencies_at_zone_boundary_cm-1": {"M": [115, 115, 123, 165, 270, 270], "X": [125, 125, 141, 192, 192, 313], "R": [206, 206, 206, 250, 250, 250]}, "dispersion_cm-1": {"(ζ, 0, 0)": {"ζ = 0": [0, 0, 0, 151, 151, 151], "ζ = 1/8*": [47, 47, 78, 160, 160, 171], "ζ = 1/4": [88, 88, 123, 177, 177, 229], "ζ = 3/8*": [115, 115, 138, 188, 188, 289], "ζ = 1/2": [125, 125, 141, 192, 192, 313]}, "(ζ, ζ, 0)": {"ζ = 0": [0, 0, 0, 151, 151, 151], "ζ = 1/8*": [48, 66, 103, 165, 176, 178], "ζ = 1/4": [65, 110, 120, 169, 220, 237], "ζ = 3/8*": [95, 114, 122, 162, 255, 265], "ζ = 1/2": [115, 115, 123, 165, 270, 270]}, "(ζ, ζ, ζ)": {"ζ = 0": [0, 0, 0, 151, 151, 151], "ζ = 1/8*": [62, 62, 108, 181, 183, 183], "ζ = 1/4": [69, 109, 109, 226, 231, 231], "ζ = 3/8*": [149, 174, 174, 247, 253, 253], "ζ = 1/2": [206, 206, 206, 250, 250, 250]}}, "density_of_states": {"bin_width_cm-1": 20, "percent_of_modes": [0, 0, 1, 7, 7, 14, 13, 5, 9, 10, 7, 8, 9, 10, 2, 0]}, "mean_frequency_cm-1": 170, "mean_frequency_by_element_cm-1": {"V": 203, "Ru": 138}, "debye_temperature_of_the_mean_frequency_K": 326, "widest_gap_cm-1": 0, "zero_point_energy_meV_per_atom": 31.7, "vibrational_free_energy_meV_per_atom": {"50 K": 31, "100 K": 28, "200 K": 10, "298 K": -19, "600 K": -151, "1000 K": -385}, "vibrational_entropy_J_per_K_mol_atoms": {"50 K": 2.8, "100 K": 10.5, "200 K": 23.7, "298 K": 32.7, "600 K": 49.6, "1000 K": 62.2}, "isochoric_heat_capacity_J_per_K_mol_atoms": {"50 K": 6.6, "100 K": 15.5, "200 K": 21.8, "298 K": 23.4, "600 K": 24.6, "1000 K": 24.8}, "isochoric_specific_heat_at_298_K_J_per_g_K": 0.308, "mean_on_site_force_constant_N_per_m": {"V": 134, "Ru": 129}, "rms_displacement_along_one_axis_at_298_K_Å": {"V": 0.078, "Ru": 0.076}, "rms_displacement_along_one_axis_at_0_K_Å": {"V": 0.044, "Ru": 0.037}}, "ground_state": {"method": "r²SCAN", "program": "dft", "energy_above_hull_meV_per_atom": 16, "magnetic_order": "ferromagnetic"}, "notes_on_the_results": {"notes": ["The zone's boundary is listed only where a wave doubles the cell. The softest mode there has 73% of its kinetic energy on Ru and 27% on V. Ru moves furthest.", "The spectrum has no gap wider than 6 cm⁻¹.", "The forces are those of its calculated ferromagnetic order at 0 K.", "The remaining notes are on the crystal's structure and ground state.", "Another structure of this formula, one from OQMD in space group Pmma, lies 6 meV per atom below the crystal."]}, "run_times": {"this_property": ["r²SCAN single point (2 atoms, 8,192 k-points, spin-polarised): 10 s on 4 vCPUs (AMD EPYC).", "r²SCAN single point, 11 runs (spin-polarised): from 63 s (4 atoms, 4,096 k-points) to 8.4 min (8 atoms, 2,048 k-points) on 16 vCPUs, summing to 44 min.", "phonopy, phonon spectrum and thermal properties from given force constants (2 atoms): 2 s on 4 vCPUs (AMD EPYC).", "phonopy, phonon density of states from given force constants (2 atoms): 3 s on 4 vCPUs (AMD EPYC).", "phonopy, phonon dispersion from given force constants (2 atoms): 2 s on 4 vCPUs (AMD EPYC).", "Together these used 12 vCPU-hours."]}}